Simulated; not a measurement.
{"formula": "CsCuCrTeSe2", "space_group": "P2_1/m", "property": "plasma frequency and Fermi velocity", "method": {"name": "r²SCAN+rVV10", "program": "The DFT code and BoltzTraP2 26.3.1", "known_error": "In our tests on 28 metals, its plasma frequencies missed the measured ones by 13% in the median and were mostly too high, most of all in the magnets Fe and FeSn, at 1.7 and 2.6 times the measured."}, "notes": ["BoltzTraP2 interpolated the bands from 1296 irreducible k-points. The sums over the Fermi surface are at 300 K, without spin–orbit coupling. The plasma frequency is Drude's, unscreened. All electrons are taken to have one mean free path λ, which isn't calculated. Correlations that make electrons heavier are left out.", "These are the figures of the magnetic order that is given, and can change much with that order.", "The remaining notes are on the crystal's structure and ground state.", "Without a U, r²SCAN+rVV10 can turn an insulating sulfide or selenide with moments into a metal, as r²SCAN did GaV₄S₈ in our tests, though most such metals had no gap in HSE06 either.", "r²SCAN+rVV10 can give a metal moments that are too large, or that the real one lacks, and can choose the wrong order."], "caution": "Some of these results are doubtful; see the notes after them.", "structure": {"cell": {"a": 9.128, "b": 3.766, "c": 10.28, "beta": 115.37}, "sites": [["Cs", "2e", 0.009, 0.25, 0.2344], ["Cu", "2e", 0.5301, 0.25, 0.601], ["Cr", "2e", 0.473, 0.25, 0.1431], ["Te", "2e", 0.681, 0.25, 0.4372], ["Se", "2e", 0.3481, 0.25, 0.8731], ["Se", "2e", 0.7121, 0.25, 0.8495]], "relaxed_in": "r²SCAN+rVV10", "starting_structure": "a calculated one from the Open Quantum Materials Database"}, "values": {"plasma_frequency_eV": 2.12, "rms_fermi_velocity_1e5_m_per_s": 4.0, "resistivity_times_mean_free_path_1e-16_ohm_m2": 49.5, "lowest_plasma_frequency_eV": 0.18, "highest_plasma_frequency_eV": 3.3, "resistivity_times_mean_free_path_along_best_axis_1e-16_ohm_m2": 21.9, "resistivity_times_mean_free_path_along_worst_axis_1e-16_ohm_m2": null, "spin_polarisation_of_current_percent": -4}, "ground_state": {"method": "r²SCAN+rVV10", "program": "dft", "energy_above_hull_meV_per_atom": 24, "magnetic_order": "ferromagnetic", "kind_of_order_is_decided_in_this_method": false}, "notes_on_the_results": {"notes": ["The plasma frequency is 3.30 eV along b, 1.59 along c and 0.18 normal to the bc plane, with a root mean square of 2.12.", "The resistivity times λ is 21.9 × 10⁻¹⁶ Ω m² along b, 67.9 along c and 4600 normal to the bc plane, with a harmonic mean of 49.5. A product of over 999 isn't given as a value, since it is only rough, and the k-mesh's noise can make it far too low.", "The mean plasma frequency is 1.47 eV for the majority spin and 1.53 eV for the minority spin, which add in squares. In these sums the two spins have 0.20 and 0.09 states per eV and atom, with root-mean-square velocities of 3.33 and 5.23 × 10⁵ m/s. With one relaxation time, the current's spin polarisation is 4%, in favour of the minority spin.", "A plasma frequency under 0.2 eV may be mostly the k-mesh's noise.", "The remaining notes are on the crystal's structure and ground state.", "The magnetic order is undecided, since the lowest states are too close to rank with confidence."]}, "run_times": {"this_property": ["r²SCAN+rVV10 single point with band energies, 9 runs (12 atoms, 280 k-points, spin-polarised): from 39 s (bands at 432 k-points) to 2.8 min (bands at 320 k-points) on 16 vCPUs, summing to 13 min.", "BoltzTraP2, band interpolation and Boltzmann transport, 4 runs (12 atoms, 10 bands): from 4 s (72 irreducible k-points) to 8 s (1,296 irreducible k-points) on 4 vCPUs (AMD EPYC), summing to 20 s.", "Together these used 3.5 vCPU-hours."]}}